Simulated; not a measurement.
{"formula": "LaNiBN", "space_group": "P4/nmm", "property": "dilute substitutional solute", "of": {"solute": "Zr"}, "method": {"name": "r²SCAN supercell, relaxed in a fixed cell and corrected for its strain", "program": "dft", "known_error": "In pure non-magnetic metals, plain r²SCAN missed 22 measured heats of solution by 0.13 eV on average and up to 0.5, 32 changes of volume by 0.6 Å³ and up to 3.8, with transition metals' the worst, and 18 bindings with a vacancy by 0.07 eV and up to 0.2, and all three heats at saturation were 0.3 to 0.7 eV too high; no compound was checked."}, "notes": ["One atom of Zr took the place of one of La or B or Ni or N in a supercell of 64 atoms that repeats every 10.5 Å, and the atoms were relaxed in the fixed cell. Each of four unlike sites was calculated."], "caution": "Some of these results are doubtful; see the notes after them.", "structure": {"origin_choice": 2, "cell": {"a": 3.736, "c": 7.437}, "sites": [["La", "2c", 0.25, 0.25, 0.3231], ["Ni", "2a", 0.75, 0.25, 0], ["B", "2c", 0.25, 0.25, 0.8589], ["N", "2c", 0.25, 0.25, 0.6645]], "relaxed_in": "r²SCAN", "starting_structure": "a calculated one from the Materials Project"}, "values": {"replaces": "La", "heat_of_solution_from_its_element_eV": -0.16, "chemical_potential_of_the_replaced_atom_for_that_heat_from_its_element_eV": -0.74, "heat_of_solution_at_saturation_eV": 1.76, "change_of_volume_Å3_per_solute_atom": -10.5}, "ground_state": {"method": "r²SCAN", "program": "dft", "energy_above_hull_meV_per_atom": 4, "magnetic_order": "none"}, "notes_on_the_results": {"notes": ["Its heat of solution on La is −0.16 eV, counted from ω-Zr (space group P6/mmm, lower in r²SCAN than its usual form), so dissolving it gives off heat. That is for the growth of the host that favours the solute most, with a chemical potential, counted from the element at 0 K, of −0.74 eV for La, in equilibrium with solid LaNi₃B from the Materials Project, solid La₂NiB₁₀ (structure by analogy) and solid LaNi₁₂B₆ from the Materials Project. The heat would be 0.84 eV on B, 1.22 eV on Ni and 5.52 eV on N, in the growth that favours each. At saturation the heat on La is 1.76 eV, with chemical potentials, counted from the elements at 0 K, of −1.92 eV for Zr and −0.74 eV for La, in equilibrium with solid LaNi₃B from the Materials Project, solid La₂NiB₁₀ (structure by analogy), solid LaNi₁₂B₆ from the Materials Project and solid ZrB₂ from the Materials Project. That heat depends on how stable solid La₂NiB₁₀ really is, for which only a predicted structure was used. The higher the heat at saturation, the less dissolves.", "With the Zr on La, relaxing moves the nearest atoms: 5 N by 0.16 Å inwards on average; 4 B by 0.19 Å inwards; 4 Ni by 0.05 Å inwards. The Zr ends 0.08 Å off the site, and as nearest neighbours has 5 N at 2.36 to 2.46 Å, 4 B at 2.82 Å and 4 Ni at 3.06 Å. By the cell's stress and the host's bulk modulus, each atom of Zr would shrink the crystal by 10.5 Å³, or 81% of a mean atom's volume. For the fixed cell's strain, 0.05 eV has been taken off its energy there. For a large misfit, larger cells changed the heats by up to 0.2 eV in our three tests, and may change them by more. The Zr has next to no moment.", "On B the Zr would change the volume by +22.0 Å³, ends 0.72 Å off the site, and has 1 N at 2.09 Å and 4 Ni at 2.45 Å. On Ni it would change the volume by +17.4 Å³, and has 4 B at 2.34 Å and 4 Ni at 2.67 Å. On N it would change the volume by +13.5 Å³, and has 1 B at 2.25 Å and 2 La at 2.55 Å.", "No site between the atoms was calculated. Each cell was relaxed again after the Zr had been pushed 0.3 Å off its place, so that no symmetry could hold it. That lowered the cell's energy by 0.12 eV for the lone Zr on N, and the results above are for that form. A lower form may still have been missed. Zero-point motion and the entropy of vibrations are left out."]}, "run_times": {"this_property": ["Choice of a supercell: 3 s on 16 vCPUs (AMD EPYC).", "r²SCAN single point, 3 runs (8 atoms, 1,536 k-points): 18 to 19 s each on 4 vCPUs, summing to 55 s.", "r²SCAN single point, 10 runs (64 atoms): from 43 s to 8.4 min (both of those: 3×3×3 k-mesh, spin-polarised) on 16 vCPUs (AMD EPYC), summing to 21 min.", "r²SCAN single point (64 atoms, 192 k-points, spin-polarised): 9.9 min on 32 vCPUs (AMD EPYC).", "r²SCAN relaxation in a fixed cell, 15 runs (64 atoms, 3×3×3 k-mesh): from 34 s (5 steps) to 10 min (spin-polarised, 9 steps) on 16 vCPUs (AMD EPYC), summing to 34 min.", "Together these used 20 vCPU-hours.", "Its runs, timed or not, include those on the perfect crystal, but not any shared ones behind its elements' energies and its competing phases."]}}